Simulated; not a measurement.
{"formula": "ErSi2", "space_group": "P6/mmm", "property": "relaxed structure and ground state", "method": {"name": "vdW-DF-cx", "program": "VASP 6.6.1", "in_general": "The crystal is relaxed with density functional theory in VASP, a plane-wave PAW code, using vdW-DF-cx, a nonlocal van der Waals functional, with spin. DFT starts from a learned potential's guess (PET-MAD or PET-OMat) where that lies near the starting structure, and from the starting structure too where the guess goes far. A few collinear magnetic orders are tried wherever a moment survives, and the relaxation keeps the starting symmetry unless such an order lowers it. All this is at 0 K, for perfectly ordered crystals, without zero-point energy, spin–orbit coupling or a Hubbard U. VASP gives the energies, forces and stresses, and our own optimiser moves the atoms and the cell, with the stress corrected for the finite cutoff.", "caveats": ["Holding 4f in the core can leave false steps in formation energy against La and Lu, which keep it in the valence. We haven't measured them in vdW-DF-cx. A frozen 4f shell overstates the lanthanides' contraction. In our r²SCAN tests against measured cells, insulators' volumes were typically 2% too large with Pr or Nd and 1 to 2% too small with Dy to Tm, against 0.5% too large with Y, La or Lu.", "The real crystal lacks some of its Si. This is the ideal structure, with none missing.", "Our PAW files hold the 4f electrons of Er in the core, as those of a trivalent ion, so its 4f moments and levels are left out unless a method treats that shell by name."]}, "notes": ["Er is calculated as trivalent, with its 4f electrons held in the core, so their moment and levels are left out.", "Holding 4f in the core can leave false steps in formation energy against La and Lu, which keep it in the valence. We haven't measured them in vdW-DF-cx. A frozen 4f shell overstates the lanthanides' contraction. In our r²SCAN tests against measured cells, insulators' volumes were typically 2% too large with Pr or Nd and 1 to 2% too small with Dy to Tm, against 0.5% too large with Y, La or Lu."], "values": {"volume_Å3_per_atom": 18.27, "density_g_per_cm3": 6.77, "formation_energy_eV_per_atom": -0.551, "band_gap_eV": 0.0, "magnetic_order_without_4f_moments": "none"}, "structure": {"cell": {"a": 4.076, "c": 3.81}, "sites": [["Er", "1a", 0, 0, 0], ["Si", "2d", "1/3", "2/3", 0.5]], "relaxed_in": "vdW-DF-cx", "starting_structure": "a calculated one from the Materials Project", "before_relaxation": {"space_group": "P6/mmm", "cell": {"a": 4.07, "c": 3.862}, "sites": [["Er", "1a", 0, 0, 0], ["Si", "2d", "1/3", "2/3", 0.5]]}}, "notes_on_the_results": {"notes": ["Relaxed ErSi₂: space group P6/mmm, 3 atoms in the primitive cell, 18.27 Å³ per atom, 6.77 g/cm³", "Neighbours: Er has 12 Si at 3.03 Å. Si has 3 Si at 2.35 Å and 6 Er at 3.03 Å. The shortest Er–Er distance is 3.81 Å.", "Formation energy: −0.551 eV per atom, from hcp Er (space group P6_3/mmc) and Si (space group Fd-3m).", "Magnetism: no moments. No lower state came from starting with parallel spins. Er's 4f moment is left out, since its 4f electrons are held in the core.", "Band gap (vdW-DF-cx): none, so it is a metal. The density of states at the Fermi level, averaged over about 0.1 eV, is 0.63 per eV per atom."]}, "run_times": {"this_calculation": ["The learned potential PET-OMat, first guess at the structure, which DFT may not use (3 atoms): 8 s on 4 vCPUs (AMD EPYC).", "VASP, vdW-DF-cx single point, 3 runs (3 atoms, light settings): from 12 s (576 k-points) to 18 s (576 k-points, spin-polarised) on 16 vCPUs (AMD EPYC), summing to 44 s.", "The learned potential PET-OMat, finite-difference Hessian to precondition DFT's relaxation, 2 runs (3 atoms): 10 to 12 s each on 4 vCPUs (AMD EPYC).", "VASP, vdW-DF-cx relaxation, 2 runs (3 atoms): 33 s (8×8×8 k-mesh, 3 steps) and 69 s (2,366 k-points, 4 steps) on 16 vCPUs (AMD EPYC).", "VASP, vdW-DF-cx single point with band energies (3 atoms, 10×10×10 k-mesh, bands at 188 k-points): 28 s on 16 vCPUs (AMD EPYC).", "Together these used 48 vCPU-minutes."]}}